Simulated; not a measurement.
{"formula": "Y3Sb5O12", "space_group": "I-43m", "property": "large polarons", "method": {"name": "r²SCAN, by Fröhlich's model and Feynman's solution of it, from the band masses, the Born charges and the vibrations at Γ", "program": "dft", "known_error": "In our tests on six simple semiconductors and halides, the electrons' coupling lay within 20% of the value that follows from measurements in five (listed by Devreese, arXiv:cond-mat/0004497) and was half of it in CuCl (whose measured phonon we took from memory), and holes, edges of d or f bands and compounds of Pb, Bi or Po weren't tested."}, "notes": ["Spin–orbit coupling is left out. Where an edge is made of the levels of Sb, other than s levels, it can change that carrier's mass severalfold, and the other values change with the mass.", "Masses are in electron masses, at the polar phonons' energy from each band edge, and α is the Fröhlich coupling. The model leaves out short-range forces, which can trap a carrier whatever its α.", "The remaining notes are on the crystal's structure and ground state.", "The gap in r²SCAN is typically 20 to 30% too narrow, by our tests."], "values": {"electron_frohlich_coupling": null, "electron_polaron_binding_meV": null, "electron_polaron_mass_m_e": null, "hole_frohlich_coupling": 7.51, "hole_polaron_binding_meV": null, "hole_polaron_mass_m_e": null, "mean_longitudinal_polar_phonon_meV": 54}, "structure": {"cell": {"a": 10.788}, "sites": [["Y", "12d", 0.25, 0.5, 0], ["Sb", "8c", 0.2424, 0.2424, 0.2424], ["Sb", "12e", 0.2825, 0, 0], ["O", "24g", 0.0999, 0.0999, 0.3968], ["O", "24g", 0.1394, 0.1394, 0.6606]], "relaxed_in": "r²SCAN", "starting_structure": "a calculated one from the Materials Project"}, "ground_state": {"method": "r²SCAN", "program": "dft", "energy_above_hull_meV_per_atom": 0, "magnetic_order": "none"}, "notes_on_the_results": {"notes": ["ε∞ is 4.61 and ε₀ is 18.0, and 1/ε∞ − 1/ε₀, as a mean over directions, is 0.161. The longitudinal polar modes that screen most lie between 26 and 87 meV. One mean stands for them only roughly.", "Electrons, at N: by our interpolation, one of their bands is flat, or curves the other way, in some direction, so no mass is given, and the model isn't applied.", "Holes, at P: the conductivity mass is 7.5, and α uses ⟨√m⟩² = 8.0. Summed over the polar modes, α is 7.51, and with a mean phonon of 54 meV the length √(ħ/2mω) is 3.0 Å. The polaron is bound by 483 meV, and its mass is 160. The polaron's binding and mass count as no value, since so strongly coupled a carrier may well trap itself and hop, which a large polaron's model doesn't describe.", "Each band within 0.12 eV of an edge is calculated out to 0.4 Å⁻¹ from it, and interpolated smoothly between the calculated directions. The conductivity mass is from the carriers' mean squared speed in those bands, by Boltzmann's weights. Their kT is set to two fifths of the phonons' energy, so that a parabolic band's current would be carried at that energy.", "For the coupling and the range of masses, a band is taken as a parabola in each direction, which understates α and the polaron's mass where it flattens further out. Where it doesn't reach the phonons' energy, the parabola is fitted where it comes nearest to that, and is rough. In the coupling, a split-off band counts by its Boltzmann factor at 300 K, or is left out if it's over 0.04 eV away and flat in some direction. A polaron's mass is the conductivity mass times the factor that Feynman's whole solution gives for the ellipsoid that best fits its band."]}, "run_times": {"this_property": ["r²SCAN DFPT Γ-point phonons, permittivity and Born charges with their ground state (40 atoms, 3×3×3 k-mesh, further k-points of its own for the field's response): 5.7 min on 16 vCPUs (Intel Xeon).", "r²SCAN single point with band energies, 2 runs (40 atoms, 3×3×3 k-mesh): 44 s (bands at 42 k-points) and 52 s (bands at 49 k-points) on 16 vCPUs (AMD EPYC).", "Together these used 2.0 vCPU-hours."]}}